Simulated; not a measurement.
{"formula": "C12H13NO3S", "space_group": "P2_1", "property": "relaxed structure and formation energy", "method": {"name": "r²SCAN+rVV10", "program": "dft", "known_error": "On molecular and organic crystals with hydrogen in our tests, none with a Hubbard U, it put 14 formation energies 0.1 eV per atom below their measured enthalpies, and made volumes 5% too small, on average. Its competing phases and elements may have used any of our builds. Put on one zero, their energies agreed within 0.13 meV per atom in nine of ten, but about one magnetic run in fifty ended in another state."}, "notes": ["The hull is built from a list of measured and predicted phases of these elements, in the same method. Most of those were relaxed by a learned potential and then loosely by DFT, which in a few left the potential's cell as it was.", "The formation energy leaves out zero-point energy, which matters with so much hydrogen, and in our tests those of compounds rich in N–H bonds lay 0.06 to 0.19 eV per atom below their measured enthalpies.", "The cohesive energy is relative to free atoms, and not to free molecules.", "An organic compound can lie far above the hull and still keep, since its bonds change only over high barriers.", "The groups are judged by their atoms' distances, and leave out bonds to metals.", "A label such as C1 counts that element's sites, in the structure's order.", "The formation energy is relative to graphite, H₂ molecules, O₂ molecules, N₂ molecules and orthorhombic S₈.", "Our list of phases has no other structure of this formula, so none was compared.", "In a crystal of molecules, the gap in r²SCAN+rVV10 was typically 35 to 45% narrower than by G₀W₀ in our tests."], "structure": {"cell": {"a": 5.144, "b": 5.63, "c": 20.385, "beta": 93.77}, "sites": [["C", "2a", 0.0386, 0.0097, 0.3067], ["C", "2a", 0.0855, 0.2947, 0.395], ["C", "2a", 0.0957, 0.6683, 0.571], ["C", "2a", 0.154, 0.214, 0.334], ["C", "2a", 0.1546, 0.7784, 0.0857], ["C", "2a", 0.1423, 0.3861, 0.6593], ["C", "2a", 0.2026, 0.5, 0.2282], ["C", "2a", 0.2121, 0.4628, 0.5976], ["C", "2a", 0.3308, 0.4082, 0.1152], ["C", "2a", 0.3632, 0.5886, 0.1733], ["C", "2a", 0.4103, 0.3256, 0.5624], ["C", "2a", 0.4156, 0.8037, 0.9049], ["H", "2a", 0.0898, 0.95, 0.2587], ["H", "2a", 0.1187, 0.4956, 0.0216], ["H", "2a", 0.1728, 0.4556, 0.4157], ["H", "2a", 0.1463, 0.7312, 0.5231], ["H", "2a", 0.1992, 0.2644, 0.1272], ["H", "2a", 0.2289, 0.226, 0.6807], ["H", "2a", 0.3227, 0.6993, 0.8648], ["H", "2a", 0.2818, 0.9433, 0.9183], ["H", "2a", 0.3636, 0.1362, 0.5619], ["H", "2a", 0.4211, 0.3854, 0.5118], ["H", "2a", 0.3963, 0.8454, 0.4124], ["H", "2a", 0.4329, 0.1149, 0.8101], ["H", "2a", 0.4524, 0.6859, 0.947], ["O", "2a", 0.0418, 0.9419, 0.0567], ["O", "2a", 0.0321, 0.0137, 0.7743], ["O", "2a", 0.2571, 0.8088, 0.1488], ["N", "2a", 0.2027, 0.5586, 0.0652], ["S", "2a", 0.3979, 0.3582, 0.2915]], "relaxed_in": "r²SCAN+rVV10", "before_relaxation": {"source": "a measured one from the Crystallography Open Database", "space_group": "P2_1", "cell": {"a": 5.249, "b": 5.794, "c": 20.357, "beta": 94.21}, "sites": [["C", "2a", 0.0293, 0, 0.3054], ["C", "2a", 0.0709, 0.2846, 0.3906], ["C", "2a", 0.1086, 0.6685, 0.5746], ["C", "2a", 0.1394, 0.2027, 0.3319], ["C", "2a", 0.1402, 0.7696, 0.0883], ["C", "2a", 0.1518, 0.3862, 0.6599], ["C", "2a", 0.191, 0.4843, 0.2272], ["C", "2a", 0.2198, 0.466, 0.6002], ["C", "2a", 0.3199, 0.4083, 0.1128], ["C", "2a", 0.3517, 0.5744, 0.1731], ["C", "2a", 0.4146, 0.3347, 0.5636], ["C", "2a", 0.4314, 0.8242, 0.9105], ["H", "2a", 0.0773, 0.9412, 0.2645], ["H", "2a", 0.1225, 0.509, 0.0262], ["H", "2a", 0.1462, 0.4227, 0.4081], ["H", "2a", 0.1551, 0.7271, 0.5335], ["H", "2a", 0.212, 0.2734, 0.1237], ["H", "2a", 0.2302, 0.2502, 0.678], ["H", "2a", 0.3293, 0.7535, 0.8736], ["H", "2a", 0.3375, 0.9547, 0.9276], ["H", "2a", 0.39, 0.1685, 0.5696], ["H", "2a", 0.3931, 0.3725, 0.5166], ["H", "2a", 0.413, 0.8779, 0.4189], ["H", "2a", 0.4647, 0.0896, 0.8106], ["H", "2a", 0.4652, 0.7097, 0.9455], ["O", "2a", 0.0291, 0.93, 0.0603], ["O", "2a", 0.0363, 0.0061, 0.7759], ["O", "2a", 0.2495, 0.7915, 0.1497], ["N", "2a", 0.1784, 0.5555, 0.0658], ["S", "2a", 0.381, 0.3392, 0.2889]]}}, "values": {"formation_energy_eV_per_atom": -0.245, "energy_above_hull_meV_per_atom": 178, "cohesive_energy_eV_per_atom": 4.89, "band_gap_eV": 3.89, "gap_is_direct": false, "least_direct_gap_eV": 3.94, "density_g_per_cm3": 1.42, "volume_Å3_per_atom": 9.82, "magnetic_order": "none", "covalent_groups_of_non_metals_per_formula_unit": {"C12H13NO3S": 1}, "dimensions_of_bonding": 0, "is_polar": true, "nearest_neighbours_Å": {"H–N": 1.02, "C–H": 1.08, "C–O": 1.21, "C–C": 1.38, "C–S": 1.77}, "neighbours": {"C1, C2, C3 and C6": "1 H at 1.08 to 1.09 Å and 2 C at 1.38 to 1.40 Å (C–C–C 120 to 121°)", "C4": "2 C at 1.39 Å (120° apart) and 1 S at 1.77 Å", "C5": "2 O at 1.22 and 1.37 Å and 1 N at 1.34 Å", "C7": "1 O at 1.21 Å, 1 C at 1.52 Å (O–C–C 123°) and 1 S at 1.77 Å", "C8": "3 C (2 at 1.40 and 1 at 1.50 Å)", "C9": "1 H at 1.09 Å, 1 N at 1.45 Å and 2 C at 1.51 and 1.56 Å", "C10": "1 H at 1.09 Å, 1 O at 1.43 Å and 2 C at 1.52 and 1.56 Å", "C11 and C12": "3 H at 1.09 to 1.10 Å and 1 C at 1.50 to 1.51 Å", "H1, H3, H4, H5, H6, H7, H8, H9, H10, H11, H12 and H13": "1 C at 1.08 to 1.10 Å", "H2": "1 N at 1.02 Å, facing 1 O at 1.78 Å (N–H···O 169°)", "O1 and O2": "1 C at 1.21 to 1.22 Å", "O3": "2 C at 1.37 and 1.43 Å (110° apart)", "N": "1 H at 1.02 Å and 2 C at 1.34 and 1.45 Å (C–N–C 114°)", "S": "2 C at 1.77 Å (100° apart)"}, "lowest_mixture_of_other_formulas": [{"formula": "C", "share_of_atoms": 0.375}, {"formula": "H2O", "space_group": "R-3", "share_of_atoms": 0.3, "formation_energy_eV_per_atom": -1.067, "structure_is_from": "the Materials Project"}, {"formula": "(NH4)2S", "space_group": "Fm-3m", "share_of_atoms": 0.138, "formation_energy_eV_per_atom": -0.377, "structure_is_from": "OQMD"}, {"formula": "CH4", "space_group": "I-43m", "share_of_atoms": 0.125, "formation_energy_eV_per_atom": -0.258, "structure_is_from": "the Materials Project"}, {"formula": "(NH4)2S5", "space_group": "P2_1/c", "share_of_atoms": 0.062, "formation_energy_eV_per_atom": -0.3, "structure_is_from": "the Materials Project"}], "energy_above_that_mixture_meV_per_atom": 178}, "measured": ["Measured at 150 K: a = 5.249 Å, b = 5.794 Å, c = 20.357 Å and β = 94.21° (Evans et al., Organic & biomolecular chemistry, 2007; COD 7151167). The relaxed volume is 4.6% smaller. In the measured cell, the relaxed fractional coordinates put every atom but H within 0.21 Å of its measured place, and every H within 0.40 Å. A measured place of H is often rough, above all where it was found with X-rays, which hardly see H and put it too near the atom that it is bonded to."], "notes_on_the_results": {"notes": ["DFT reaches this structure both by itself and after a learned potential has taken the relaxation's first steps. No distortion of lower symmetry was looked for, except any that an order of spins or orbitals brings, so the crystal may be unstable against one.", "The strongest bonds, judged by their lengths, form separate C₁₂H₁₃O₃NS groups, and the shortest contact between those is H–O at 1.78 Å. Between atoms other than H it is O–N at 2.79 Å.", "No moments survive from a start with parallel spins.", "The band gap is indirect, from the zone-boundary point k = (0.5, 0, −0.5) to Γ. The least direct gap lies at the zone-boundary point k = (0.5, 0.5, −0.5). Here k is in the reciprocal axes of the conventional cell."]}, "run_times": {"relaxation_and_ground_state": ["The learned potential PET-MAD, first guess at the structure, which DFT may not use (60 atoms): 44 s on 4 vCPUs (AMD EPYC).", "r²SCAN+rVV10 single point, 2 runs (60 atoms, 16 k-points, spin-polarised): 22 to 28 s each on 16 vCPUs.", "r²SCAN+rVV10 relaxation, 3 runs (60 atoms): from 45 s (84 k-points, 2 steps) to 51 s (16 k-points, 17 steps) on 16 vCPUs (Intel Xeon), summing to 2.4 min.", "r²SCAN+rVV10 single point with band energies, 2 runs (60 atoms, 16 k-points): 23 s (bands at 63 k-points) and 35 s (bands at 44 k-points) on 16 vCPUs.", "Together these used 70 vCPU-minutes."]}}